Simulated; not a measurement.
{"formula": "RbTl2BiBr6", "space_group": "R3", "property": "relaxed structure and formation energy", "method": {"name": "r²SCAN+rVV10", "program": "dft"}, "notes": ["A learned potential took the relaxation's first steps, and DFT finished it. No distortion of lower symmetry was looked for, except any that an order of spins or orbitals brings, so the crystal may be unstable against one.", "The values with spin–orbit coupling rest on a further run, with no atom moved. All the others leave it out. In our tests on four compounds of Pb, formation energies lay 0.12 eV per atom below measured enthalpies on average without the coupling, and 0.03 below with it.", "The hull is built from a list of measured and predicted phases of these elements, in the same method. Most of those were relaxed by a learned potential and then loosely by DFT, which in a few left the potential's cell as it was.", "Without spin–orbit coupling, which lowers free atoms of Tl, Pb, Bi and Po, the cohesive energy is too high.", "A label such as Tl1 counts that element's sites, in the structure's order.", "The formation energy is relative to bcc Rb, hcp Tl, rhombohedral Bi and solid Br₂.", "Our list of phases has no other structure of this formula, so none was compared.", "Without spin–orbit coupling, the gap in r²SCAN+rVV10 of a compound of Pb, Bi or Po can be far wider than the real one, as it is in PbTe and Bi₂Te₃.", "With spin–orbit coupling a gap in r²SCAN+rVV10 is usually too narrow, so it needn't be nearer the real one than the gap without."], "caution": "Some of these results are doubtful; see the notes after them.", "values": {"formation_energy_eV_per_atom": -1.085, "energy_above_hull_meV_per_atom": 61, "cohesive_energy_eV_per_atom": 2.78, "band_gap_eV": 3.45, "gap_is_direct": false, "least_direct_gap_eV": 3.49, "density_g_per_cm3": 5.09, "volume_Å3_per_atom": 38.57, "magnetic_order": "none", "formation_energy_with_spin_orbit_eV_per_atom": -1.011, "band_gap_with_spin_orbit_eV": 2.53, "least_direct_gap_with_spin_orbit_eV": 2.57, "dimensions_of_bonding": 3, "is_polar": true, "nearest_neighbours_Å": {"Bi–Br": 2.86, "Rb–Br": 3.28, "Tl–Br": 3.28}, "neighbours": {"Rb": "6 Br (3 at 3.28 and 3 at 3.40 Å) [RbBr₆ octahedron, angles 79 to 110°]", "Tl1": "6 Br (3 at 3.28 and 3 at 3.42 Å)", "Tl2": "6 Br (3 at 3.31 and 3 at 3.32 Å)", "Bi": "6 Br (3 at 2.86 and 3 at 2.88 Å) [BiBr₆ octahedron, angles 84 to 95°]", "Br1": "1 Bi at 2.86 Å, 2 Tl at 3.28 and 3.31 Å and 1 Rb at 3.28 Å", "Br2": "1 Bi at 2.88 Å, 2 Tl at 3.32 and 3.42 Å and 1 Rb at 3.40 Å"}, "lowest_mixture_of_other_formulas": [{"formula": "Rb2BiBr5", "space_group": "Pnma", "share_of_atoms": 0.4, "formation_energy_eV_per_atom": -1.464, "structure_is_by_analogy": true}, {"formula": "Tl2BiBr5", "space_group": "Pnma", "share_of_atoms": 0.4, "formation_energy_eV_per_atom": -0.925, "structure_is_by_analogy": true}, {"formula": "TlBr", "space_group": "Pm-3m", "share_of_atoms": 0.2, "formation_energy_eV_per_atom": -0.954, "structure_is_from": "the Materials Project"}], "energy_above_that_mixture_meV_per_atom": 61}, "structure": {"cell": {"a": 8.315, "c": 19.325}, "sites": [["Rb", "3a", 0, 0, 0], ["Tl", "3a", 0, 0, 0.2182], ["Tl", "3a", 0, 0, 0.7398], ["Bi", "3a", 0, 0, 0.5195], ["Br", "9b", -0.0051, 0.7302, 0.613], ["Br", "9b", 0.0653, 0.3501, 0.1086]], "relaxed_in": "r²SCAN+rVV10", "before_relaxation": {"source": "a calculated one from the Alexandria database", "space_group": "R3", "cell": {"a": 8.297, "c": 21.501}, "sites": [["Rb", "3a", 0, 0, 0], ["Tl", "3a", 0, 0, 0.2021], ["Tl", "3a", 0, 0, 0.7135], ["Bi", "3a", 0, 0, 0.5118], ["Br", "9b", 0, 0.7275, 0.5968], ["Br", "9b", 0.0569, 0.356, 0.106]]}}, "notes_on_the_results": {"notes": ["The crystal's relaxation moved far from the starting structure.", "Through its 6 Br, Tl1 shares edges with 3 Bi, and corners with 6 Tl (Tl–Br–Tl 111 to 132°). Through its 6 Br, Tl2 shares a face with 1 Bi, and corners with 6 Tl (Tl–Br–Tl 111 to 132°) and 3 Bi. Through its 6 Br, Bi shares a face with 1 Tl, edges with 3 Tl, and corners with 3 Tl. That count leaves out Rb.", "No moments survive from a start with parallel spins.", "The band gap is indirect, from Γ to the zone-boundary point k = (0, 0, 1.5). The least direct gap lies at the zone-boundary point k = (0, 0, 1.5). Here k is in the reciprocal axes of the conventional cell."], "on_the_method": {"known_error": "On compounds with a large volume per atom in our tests, it missed measured formation enthalpies by 0.06 eV per atom and volumes by 1.7% on average. Its competing phases and elements may have used any of our builds. Put on one zero, their energies agreed within 0.13 meV per atom in nine of ten, but about one magnetic run in fifty ended in another state."}}, "run_times": {"relaxation_and_ground_state": ["The learned potential PET-MAD, first guess at the structure, which DFT may not use (10 atoms): 17 s on 4 vCPUs (AMD EPYC).", "r²SCAN+rVV10 single point, 2 runs (10 atoms): 11 s (16 k-points) and 20 s (3×3×3 k-mesh, spin-polarised) on 4 vCPUs (Intel Xeon).", "r²SCAN+rVV10 relaxation, 2 runs (10 atoms): 11 s (5×5×5 k-mesh, 2 steps) and 16 s (3×3×3 k-mesh, 8 steps) on 16 vCPUs (Intel Xeon).", "r²SCAN+rVV10 relaxation (10 atoms, 3×3×3 k-mesh, 2 steps): 10 s on 4 vCPUs (Intel Xeon).", "r²SCAN+rVV10 single point with band energies (10 atoms, 3×3×3 k-mesh, bands at 43 k-points): 11 s on 16 vCPUs (Intel Xeon).", "r²SCAN+rVV10 single point with band energies (10 atoms, 3×3×3 k-mesh, bands at 14 k-points): 23 s on 4 vCPUs (Intel Xeon).", "r²SCAN+rVV10+SOC single point with band energies, 2 runs (10 atoms, 16 k-points): 9 s (bands at 9 k-points) and 18 s (with a search for the band edges over many further k-points) on 16 vCPUs (Intel Xeon).", "Together these used 23 vCPU-minutes."]}}